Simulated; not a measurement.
{"formula": "CuAlO2", "space_group": "R-3m", "property": "point defect", "of": {"defect": "F on O's site"}, "method": {"name": "r²SCAN supercell at one k-point, searched from several starting structures in PBEsol, corrected for its size, and set against HSE06's band edges", "program": "VASP 6.6.1, with our DFT code for the band edges and the permittivity, and pydefect 0.10.1 for the correction", "known_error": "Twenty donors' levels were 0.15 eV from measured ones on average, but the seven deeper than 0.1 eV were 0.4 off and the worst 1.4; formation energies were 0.5 eV off for Schottky and Frenkel pairs, nearly all in halides, and a like calculation of neutral oxygen vacancies was 0.8 eV off."}, "notes": ["Charges from +1 to −1 were calculated, in a supercell of 80 atoms whose images lie 9.9 Å apart. There, at one mean-value k-point, away from Γ, VASP relaxed nine defect structures with PBEsol, and then, with r²SCAN, the best at each charge that the defect held. A relaxation stops, often at its first step in the second functional, once it is predicted to gain under 4 meV more in the first or 8 meV in the second, and that gain is counted. One that runs out of steps may have up to 50 meV left. The size correction (after Kumagai and Oba) uses a static permittivity of 6.7 to 10.2 by axis.", "F₂ and O₂ are taken as no richer than at 1000 K and 1 bar, and all else is at 0 K.", "The remaining notes are on the crystal's structure and ground state.", "r²SCAN puts Cu's and Ag's filled d levels too high, so such a compound's gap is typically 0.8 to 1.5 eV too narrow, and can close."], "caution": "Some of these results are doubtful; see the notes after them.", "structure": {"cell": {"a": 2.845, "c": 16.943}, "sites": [["Cu", "3a", 0, 0, 0], ["Al", "3b", 0, 0, 0.5], ["O", "6c", 0, 0, 0.1098]], "relaxed_in": "r²SCAN", "starting_structure": "a calculated one from the Materials Project"}, "values": {"host_band_gap_eV": 3.48, "stable_charges": null, "transition_levels": [{"charges": "+1/0", "above_valence_band_eV": null, "below_conduction_band_eV": null}, {"charges": "0/-1", "above_valence_band_eV": null, "below_conduction_band_eV": null}], "formation_energy_with_fermi_level_at_valence_band_top_eV": {"+1": 0.63, "0": null, "-1": 6.67}, "formation_energy_with_fermi_level_in_mid_gap_eV": null, "growth_for_these_energies": {"favours_the_defect": "most", "chemical_potentials_from_elements_at_0_K_eV": {"F": -3.28, "O": -1.76}, "in_equilibrium_with": ["elemental Cu", "solid Al₂O₃ from the Materials Project", "solid AlF₃ from the Materials Project"]}, "unpaired_electrons": {"+1": 0, "0": 1, "-1": 0}}, "ground_state": {"method": "r²SCAN", "program": "our DFT code", "energy_above_hull_meV_per_atom": 0, "magnetic_order": "none"}, "notes_on_the_results": {"notes": ["Aligned by the mean electrostatic potential, HSE06's valence-band top lies 0.87 eV below r²SCAN's, and its conduction-band bottom 0.35 eV above r²SCAN's, whose gap is 2.26 eV with the supercell's settings. Unless it is said below, a deep level stays put while those edges move, so its depth changes by that edge's shift.", "The charges' crossing (+1/−1) lies 3.02 eV above the valence-band top.", "At a charge of +1, it has 1 Cu at 1.94 Å and 3 Al at 2.04 Å, where O had 1 Cu at 1.86 Å and 3 Al at 1.90 Å. At a charge of −1, it has 3 Al at 1.93 Å and 1 Cu at 2.22 Å, where O had 1 Cu at 1.86 Å and 3 Al at 1.90 Å. At a charge of 0 the defect has the localised electron. 30% of its orbital is on one Cu, with 25% in all on four more Cu and 7% on one O nearby. The first Cu's bond to O, of 1.83 Å, lengthens by 0.06 Å, and its bond to F, of 1.94 Å, lengthens by 0.18 Å.", "The following capture's numbers are only for information, and aren't settled, since the energy of one of its two charges isn't. At a charge of 0 the defect can capture a hole from the valence-band top, which frees 2.68 eV. The atoms then move, by 2.1 amu^½ Å in mass-weighted distance, and give 0.50 eV to phonons, so the emission peaks at 2.18 eV. Of that relaxation, 0.15 eV is the correction for the cell's size, mostly for the ions' polarisation beyond it. The motion and its forces are only those within the cell. By the forces that set off that motion, the phonons' mean energy is 57 meV, and so the Huang–Rhys factor is 8.7. That makes the band 0.40 eV wide at half its height in the cold, and 0.44 eV at 300 K. The two states' parabolas cross 2.4 eV up, which is the classical barrier to capture without light. Any error in HSE06's gap passes into these energies.", "At a charge of 0 the electron is loosely trapped. In our tests such ones came out up to 1.1 eV deeper than in HSE06, so that charge's energy and levels aren't settled. That charge may be the lowest in mid-gap, so the energy there isn't settled.", "These numbers aren't settled, and are only for information. The charges that came out stable are +1, 0 and −1. With the Fermi level at the valence-band top, the formation energy came out at 3.31 eV at a charge of 0. A localised carrier's energy is from an orbital of the distorted cell without it, and moves with its band edge from r²SCAN to HSE06. Counted from the valence-band top, the runs put the level (+1/0) at 2.68 eV and the level (0/−1) at 3.36 eV. In mid-gap the formation energy came out at 2.37 eV.", "Only the nearest neighbours are listed, so longer bonds may be left out. HSE06 often makes so wide a gap too narrow, by a few tenths of an eV or, in the widest, by over 2 eV, so levels may lie further from one edge or both than is given, and one just inside the true gap may be missed. The edges' error also passes into the formation energies of charged states, and of those with a shallow or localised carrier."]}, "run_times": {"this_property": ["Our DFT code, r²SCAN single point (4 atoms, 256 k-points): 4 s on 4 vCPUs (Intel Xeon).", "Our DFT code, HSE06 single point with band energies (4 atoms, 256 k-points, bands at 5 k-points): 23 s on 16 vCPUs (AMD EPYC).", "Our DFT code, r²SCAN single point with band energies (4 atoms, 500 k-points, bands at 4 k-points): 5 s on 4 vCPUs (AMD EPYC).", "Our DFT code, r²SCAN DFPT Γ-point phonons, permittivity and Born charges with their ground state (4 atoms, 400 k-points, further k-points of its own for the field's response): 13 s on 4 vCPUs (AMD EPYC).", "pydefect, finite-size charge corrections, 11 runs: 2 to 5 s each on 4 vCPUs, summing to 35 s.", "Its runs, timed or not, include those on the perfect crystal, and any on an element, but not those behind its hull of competing phases."]}}